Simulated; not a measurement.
{"fragment": "O", "formula": "O", "covered_by": "Al(CH3)*, 3 in the cell, or 3.3 a nm²", "face": "CoAl(110)", "about": "Part of a network of reactions for the thermal atomic layer deposition of CoAl on itself. The slab was cut from the crystal at rev-vdW-DF2's lattice (a = 2.839 Å), and is 6.2 Å thick, with its lowest 50% of atoms held and Al and Co outermost. It's the face that NiAl and RhAl have lowest in rev-vdW-DF2, and its surface energy is 5% above that of CoAl's own lowest, (210), at the middle of the film's range of chemical potentials. In rev-vdW-DF2's tests of this slab with Cl, CO and an adatom, a finer k-mesh than the energies' moved an energy of adsorption by up to 0.02 eV (0.8%), a wider cell (where the site was the same) by 0.006 eV (0.3%), and more held layers by 0.04 eV (1.9%), where the percentages are of those energies' mean size. The clean slab has no moment in rev-vdW-DF2, but r²SCAN+rVV10 has a magnetic state that is 41 meV an atom lower, which isn't used.", "method": "Plane-wave PAW DFT in our DFT code. rev-vdW-DF2 made the structures and vibrations, from starts that learned potentials proposed, and r²SCAN+rVV10, optB88-vdW and RPBE are single points on those structures. optB88-vdW is close kin to rev-vdW-DF2, so their agreement shows little. RPBE has no dispersion, so it binds large fragments too weakly, to the slab and to each other. A star marks what is adsorbed. Energies are electronic, with no zero-point energy unless they say so. PET-MAD ran with D3 dispersion. The slab is Al32Co32, with its lowest 32 atoms held, in a cell of 0.91 nm² by 22.5 Å, with a dipole correction. Its k-mesh is 2×2 shifted for structures and 3×3 shifted for energies, which are extrapolated from a Gaussian smearing of 0.2 eV. Each energy had a search for lower electronic states. rev-vdW-DF2's also tested for a magnet, and the other methods have spin only where it found one. In a bond or a structure the slab's atoms are marked (s) and the layer's (l), and z is from the slab's highest atom under the layer alone. Atoms count as bonded within 1.22 times the sum of their covalent radii plus 0.1 Å, and hollows of different stacking aren't told apart. Wavenumbers are with the slab held still, so by the reduced mass the stretch of a bond to one of its atoms is too low, by up to about half where that atom is much the lighter. The layer is held still too, so the stretch of a heavy atom's bond to one of its light atoms can be several times too low. The layer's copies are spectators, and whatever the equation names is added to them. Every structure has that same count, which stay whole on the slab but are arranged anew, and its energy is taken against the layer alone, as its own search arranged it, which needn't be the lowest way. What is added can squeeze the spectators into the rest of a small cell, which can cost more than on a wide face at this coverage. Only a metal atom that is added, bare or in a complex, may bond to spectators, and not if one of its ligands is their like. Any other bond to one counts as another species, and so as another step. Whether such a layer would form, or last at a process's temperature, isn't tested here.", "the_layer_alone_in_rev-vdW-DF2": {"copies_by_their_bonds": {"Al to 2 Al and 2 Co": 3}}, "known_errors": ["Against 9 binding energies of H, O and small molecules on Ru, Rh and Ir, derived from measurements, the mean absolute error was 0.33 eV (29% of the mean size) in rev-vdW-DF2, 0.49 (43%) in r²SCAN+rVV10, 0.33 (29%) in optB88-vdW and 0.29 (25%) in RPBE. In rev-vdW-DF2, all of them were too strong. RPBE's error is mostly that of NH₃ and two alkanes, which it binds too weakly or not at all. In rev-vdW-DF2, 7 differences between them of over 0.2 eV (0.61 on average) were 25% off, and 100% had the right sign. So rev-vdW-DF2 missed our pass mark (0.2 eV and 25%, with differences under 50% off and 85% right in sign). Trends between faces are barely tested. No measured case had a halogen, a precursor or a large ligand, or was on Mo or a compound.", "That check is of clean faces. Among spectators only two values were checked, water's binding among O on Ru and CO's barrier to burning among O on Rh (with 0.44 of a layer, against the measured 0.5), and the mean absolute error was 0.18 eV (20% of the mean size) in rev-vdW-DF2, 0.33 (37%) in r²SCAN+rVV10, 0.18 (21%) in optB88-vdW and 0.27 (30%) in RPBE. These are too few for a pass.", "A lower arrangement may exist. A fragment that is no step's reactant has seldom had such a start.", "Of 161 random states and tops on covered faces, a search twice as long from another seed found one lower by over 0.1 eV for 29 (18%), by 1.12 eV at most, and only a higher one for 25. It found one for 1 of the 2 that had none.", "In 14 random cases with no spin in the narrower cells, VASP's r²SCAN+rVV10 gave the saddles' heights over their two ends within 0.008 eV of this program's on average (1.0% of their mean size), and 0.04 eV at worst."], "search": "The learned potential PET-MAD relaxed 72 starts, and then 32 changes to the lowest. Some were set aside, as it bonded to a spectator (15 starts); a spectator broke up (3 starts). Another learned potential relaxed the lowest again. DFT relaxed 2 of the proposed structures.", "reaction": "H2O(g) → O* + H2(g)", "its_energy_eV": {"covered": {"rev-vdW-DF2": -0.8, "r²SCAN+rVV10": -0.91, "optB88-vdW": -0.97, "RPBE": -0.46, "range": "0.51 eV, 65% of their mean size (0.17 eV without RPBE)", "signs": "agree"}, "clean": {"rev-vdW-DF2": -0.77, "r²SCAN+rVV10": -0.83, "optB88-vdW": -0.92, "RPBE": -0.31}}, "rise_from_the_clean_face_eV": {"rev-vdW-DF2": -0.03, "r²SCAN+rVV10": -0.07, "optB88-vdW": -0.05, "RPBE": -0.15, "range": "0.12 eV, of values near zero (0.04 eV without RPBE)", "signs": "too near zero to tell"}, "in_rev-vdW-DF2": {"bonded": "O to 2 Al and 1 Co", "bonded_on_the_clean_face": "O to 2 Al and 1 Co", "bonds_to_the_slab_Å": {"O1–Al(s)": [1.82, 1.82], "O1–Co(s)": [1.96]}, "bader_charge_e": -1.5, "work_function_eV": {"the_layer_alone": 4.45, "with_it": 4.49}, "moment_of_the_cell_μB": 1.1, "wavenumbers_cm-1": "273 438 511", "to_the_nearest_spectators_Å": ["O1–Al(l) 4.57", "O1–Al(l) 4.84", "O1–Al(l) 4.85"], "structure_Å": "O1 0.00 0.00 0.97; Al(s) -0.42 -1.50 0.03; Al(s) 1.28 0.96 0.10; Co(s) -1.25 0.90 -0.25; Al(l) 1.19 4.35 1.69; Al(l) -0.29 -4.77 1.75; Al(l) 4.40 1.87 1.74"}, "doubts": ["Some of these results are doubtful; see the notes after them."], "notes_on_the_results": {"doubts": ["O* has a moment, but r²SCAN+rVV10 would make the whole slab a magnet. So that method ran without spin, and its energy includes rev-vdW-DF2's change with spin, of -0.02 eV.", "O* had the program's warning on its electronic state: unconfirmed state."]}, "run_times": ["a search for a fragment's layers with the learned potential PET-MAD (119 atoms): 3,109 s on 16 vCPUs (AMD EPYC).", "anneals by molecular dynamics, and relaxations with a learned potential, and not DFT (79 atoms): 119 s on one shared H100.", "relaxations with a learned potential, and not DFT, 2 runs (79 to 80 atoms): 1 to 2 s each on one shared H100.", "rev-vdW-DF2 relaxation of a slab in our DFT code, 7 runs (79 to 80 atoms): 94 to 340 s each on 16 vCPUs (AMD EPYC, Intel Xeon).", "rev-vdW-DF2 single point on a slab in our DFT code, with a search for lower electronic states, 5 runs (79 to 80 atoms): 24 to 933 s each on 16 vCPUs (AMD EPYC, Intel Xeon).", "a search for a fragment's poses with the learned potential PET-MAD (65 atoms): 69 s on 16 vCPUs (AMD EPYC).", "a search for a fragment's poses among spectators with the learned potential PET-MAD (80 atoms): 306 s on 16 vCPUs (AMD EPYC).", "r²SCAN+rVV10 single point on a slab in our DFT code, with a search for lower electronic states, 2 runs (79 to 80 atoms): 122 to 208 s each on 16 vCPUs (Intel Xeon).", "optB88-vdW single point on a slab in our DFT code, with a search for lower electronic states, 2 runs (79 to 80 atoms): 40 to 4,928 s each on 16 vCPUs (AMD EPYC, Intel Xeon).", "RPBE single point on a slab in our DFT code, with a search for lower electronic states, 2 runs (79 to 80 atoms): 20 to 1,353 s each on 16 vCPUs (AMD EPYC, Intel Xeon).", "rev-vdW-DF2 force constants of an adsorbate by finite differences in our DFT code (80 atoms): 117 s on 16 vCPUs (Intel Xeon)."]}